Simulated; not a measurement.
{"formula": "V5CrSi2", "space_group": "P-4m2", "property": "surface energy and work function", "of": {"face": "(1 0 0)", "terminations": ["half a plane of V, with V2Si at 1.15 Å beneath it as cut", "half a plane of V, with VCrSi at 1.17 Å beneath it as cut"]}, "method": {"name": "r²SCAN on a slab", "program": "dft", "known_error": "In our r²SCAN tests on four faces of Fe and Ni, work functions were 0.25 to 1.0 eV too low, and Fe's mean surface energy matched measurement; other magnets' are untested."}, "notes": ["The surface stress is rough: in our test on one face of a metal, it went from 0.8 to 1.9 N/m with the mesh and the thickness.", "The moments are sizes, for each element's outermost atoms, however deep those lie. Each is within a sphere whose radius is about 0.4 of its atom's shortest bond, so a change in that bond at the face changes the value by that alone.", "The cut leaves half of one plane on each side, and a face that ends in a whole plane can have very different values.", "The cut breaks 27.8 V–V (2.30 to 2.85 Å), 23.1 V–Si (2.59 to 2.60 Å), 13.9 V–Cr (2.85 Å) and 4.6 Cr–Si (2.60 Å) bonds per nm², for the two new faces together.", "The slab's two sides differ, so its energy and stress are their means, and any pair of numbers is in the order of the terminations.", "The slab is bare and stoichiometric. A learned potential (PET-OMat) chose its cut and starting positions, from which r²SCAN relaxed it, with its middle held. A reconstruction may have been missed, and no other thickness was tried.", "The remaining notes are on the crystal's structure and ground state.", "r²SCAN puts the magnetic metals Cr, Fe and Co too low in energy beside many of their compounds, so one that has been made can seem unstable, most of all where that element is among its competing phases.", "r²SCAN can give a metal moments that are too large, or that the real one lacks, and can choose the wrong order."], "caution": "Some of these results are doubtful; see the notes after them.", "values": {"mean_surface_energy_J_per_m2": 2.57, "work_function_eV": [3.96, 3.92], "mean_tensile_surface_stress_averaged_over_directions_N_per_m": 2.0, "outer_atoms_move_out_from_slab_middle_A": [{"V": 0.03}, {"V": 0.04}], "moment_within_spheres_of_topmost_atoms_μB": [{"V": 1.89, "Cr": 0.88}, {"V": 2.02, "Cr": 2.28}], "their_moment_within_spheres_in_the_crystal_μB": [{"V": 0.0, "Cr": 1.08}, {"V": 0.0, "Cr": 1.08}]}, "structure": {"cell": {"a": 4.648, "c": 4.649}, "sites": [["V", "1a", 0, 0, 0], ["V", "4k", 0.2525, 0.5, 0.2506], ["Cr", "1d", 0, 0, 0.5], ["Si", "2g", 0, 0.5, 0.7506]], "relaxed_in": "r²SCAN", "starting_structure": "a calculated one from the Open Quantum Materials Database", "slab": {"atoms": 96, "thickness_A": 13.9, "surface_cell": {"a": 9.3, "b": 9.3, "gamma": 90.0}}}, "ground_state": {"method": "r²SCAN", "program": "dft", "energy_above_hull_meV_per_atom": 1, "magnetic_order": "antiferromagnetic"}, "notes_on_the_results": {"notes": ["Those differ slightly, which adds to the error of any difference between the runs, and can by itself fail a check.", "The slab was started in the crystal's magnetic order, and no other was tried, but the spins of some V and Cr atoms near a face turned over.", "Another cut of this face, which the learned potential puts about as low or lower, wasn't calculated to the end or failed a check."]}, "run_times": {"this_property": ["The learned potential PET-OMat, first guess at the structure, which DFT may not use (32 atoms): 9 s on 4 vCPUs (Intel Xeon).", "The learned potential PET-OMat, screening and relaxations of candidate slabs, 4 runs: from 40 s (at most 96 atoms, 1 face) to 1.9 min (at most 128 atoms, 2 faces) on 16 vCPUs (AMD EPYC), summing to 5.0 min.", "r²SCAN relaxation in a fixed cell (96 atoms, 16 k-points, spin-polarised, cell with vacuum, 5 steps): 3.8 h on 16 vCPUs (Intel Xeon).", "r²SCAN relaxation in a fixed cell (96 atoms, 16 k-points, spin-polarised, cell with vacuum, 5 steps): 9.8 h on 32 vCPUs (Intel Xeon).", "r²SCAN single point, with its SCF unconverged, 2 runs (96 atoms, 36 k-points, spin-polarised, cell with vacuum): 2.4 to 4.7 h each on 32 vCPUs (Intel Xeon).", "r²SCAN single point, out of memory (96 atoms, 36 k-points, spin-polarised, cell with vacuum): 7 s on 32 vCPUs (Intel Xeon).", "r²SCAN relaxation in a fixed cell, with its SCF unconverged (96 atoms, 16 k-points, spin-polarised, cell with vacuum): 5.5 h on 16 vCPUs (Intel Xeon).", "r²SCAN single point, 8 runs (spin-polarised): from 76 s (32 atoms, 567 k-points) to 15 min (64 atoms, 81 k-points, cell with vacuum) on 16 vCPUs, summing to 65 min.", "r²SCAN relaxation in a fixed cell, 4 runs (64 atoms, spin-polarised, cell with vacuum): from 7.5 min (24 k-points, 6 steps) to 22 min (36 k-points, 7 steps) on 16 vCPUs (Intel Xeon), summing to 51 min.", "Together these used 723 vCPU-hours.", "These runs were for 6 cuts of its faces together."]}}